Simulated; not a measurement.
{"formula": "MnAgZn3", "space_group": "Cmcm", "property": "plasma frequency and Fermi velocity", "method": {"name": "r²SCAN", "program": "The DFT code and BoltzTraP2 26.3.1", "known_error": "In our tests on 28 metals, its plasma frequencies missed the measured ones by 13% in the median and were mostly too high, most of all in the magnets Fe and FeSn, at 1.7 and 2.6 times the measured."}, "notes": ["BoltzTraP2 interpolated the bands from 2304 irreducible k-points. The sums over the Fermi surface are at 300 K, without spin–orbit coupling. The plasma frequency is Drude's, unscreened. All electrons are taken to have one mean free path λ, which isn't calculated. Correlations that make electrons heavier are left out.", "These are the figures of the magnetic order that is given, and can change much with that order.", "The remaining notes are on the crystal's structure and ground state.", "r²SCAN can give a metal moments that are too large, or that the real one lacks, and can choose the wrong order."], "values": {"plasma_frequency_eV": 4.09, "rms_fermi_velocity_1e5_m_per_s": 6.44, "resistivity_times_mean_free_path_1e-16_ohm_m2": 20.5, "lowest_plasma_frequency_eV": 3.17, "highest_plasma_frequency_eV": 4.61, "resistivity_times_mean_free_path_along_best_axis_1e-16_ohm_m2": 16.9, "resistivity_times_mean_free_path_along_worst_axis_1e-16_ohm_m2": 33.6}, "structure": {"cell": {"a": 2.801, "b": 24.95, "c": 4.252}, "sites": [["Mn", "4c", 0, 0.0742, 0.25], ["Ag", "4c", 0, 0.7818, 0.25], ["Zn", "4c", 0, 0.3788, 0.25], ["Zn", "4c", 0, 0.4763, 0.25], ["Zn", "4c", 0, 0.6738, 0.25]], "relaxed_in": "r²SCAN", "starting_structure": "a calculated one from the Alexandria database"}, "ground_state": {"method": "r²SCAN", "program": "dft", "energy_above_hull_meV_per_atom": 7, "magnetic_order": "antiferromagnetic"}, "notes_on_the_results": {"notes": ["The plasma frequency is 4.61 eV along c, 4.36 along a and 3.17 along b, with a root mean square of 4.09. On their own k-mesh, these sums have 0.23 states per eV and atom at the Fermi level.", "The resistivity times λ is 16.9 × 10⁻¹⁶ Ω m² along a, 17.4 along c and 33.6 along b, with a harmonic mean of 20.5."]}, "run_times": {"this_property": ["r²SCAN single point with band energies, 16 runs (20 atoms, 360 k-points, spin-polarised): from 43 s (bands at 75 k-points) to 1.9 min (bands at 320 k-points) on 16 vCPUs (AMD EPYC), summing to 22 min.", "BoltzTraP2, band interpolation and Boltzmann transport, 5 runs (20 atoms, 20 bands): from 9 s (75 irreducible k-points) to 43 s (2,304 irreducible k-points) on 4 vCPUs (AMD EPYC), summing to 85 s.", "Together these used 6.1 vCPU-hours."]}}